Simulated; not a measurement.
{"formula": "MnGeSe3", "space_group": "R-3", "property": "magnetic ground state among collinear orders", "method": {"name": "r²SCAN+rVV10", "program": "dft", "known_error": "On metals of V to Ni other than oxides and halides in our tests, it told rightly whether a magnet has a net moment or is an antiferromagnet in 82 of 96, made strong magnets' net moments 14% too large on average, and gave moments to 13 of 22 that have no magnetic order. Its competing phases and elements may have used any of our builds. Put on one zero, their energies agreed within 0.13 meV per atom in nine of ten, but about one magnetic run in fifty ended in another state."}, "notes": ["The moments are spins alone, and a site's is that within a sphere whose radius is about 0.4 of its atom's shortest bond.", "The polarisation is averaged over about 0.1 eV.", "Without a U, r²SCAN+rVV10 can turn an insulating sulfide or selenide with moments into a metal, as r²SCAN did GaV₄S₈ in our tests, though most such metals had no gap in HSE06 either.", "r²SCAN+rVV10 can give a metal moments that are too large, or that the real one lacks, and can choose the wrong order."], "caution": "Some of these results are doubtful; see the notes after them.", "values": {"magnetic_order": "ferromagnetic", "kind_of_order_is_decided_in_this_method": true, "net_moment_μB_per_formula_unit": 4.0, "magnetisation_T": 0.41, "site_moments_μB": {"Mn": 4.03, "Se": -0.07}, "spin_polarisation_at_fermi_level_percent": 100, "whole_band_gap_of_the_insulating_spin_eV": 1.41, "list_of_orders": [{"order": "parallel spins", "energy_meV_per_magnetic_atom": 0}, {"order": "spins opposed in none of the Mn–Mn pairs at 3.68 Å and half at 6.43 Å", "energy_meV_per_magnetic_atom": 24}, {"order": "spins opposed in 2/3 of the Mn–Mn pairs at 3.68 Å and all at 6.43 Å", "energy_meV_per_magnetic_atom": 44}, {"order": "spins opposed in none of the Mn–Mn pairs at 3.68 Å and all at 6.43 Å", "energy_meV_per_magnetic_atom": 47}, {"order": "spins opposed in all of the Mn–Mn pairs at 3.68 Å and none at 6.43 Å", "energy_meV_per_magnetic_atom": 58}]}, "structure": {"cell": {"a": 6.38, "c": 19.375}, "sites": [["Mn", "6c", 0, 0, 0.1658], ["Ge", "6c", 0, 0, 0.439], ["Se", "18f", 0.0023, 0.3638, 0.4139]], "relaxed_in": "r²SCAN+rVV10", "starting_structure": "a calculated one from the Alexandria database"}, "ground_state": {"method": "r²SCAN+rVV10", "program": "dft", "energy_above_hull_meV_per_atom": 50}, "notes_on_the_results": {"notes": ["By their coarse meshes of k-points, the list's energies can be several meV off.", "This is the lowest state found from 13 collinear starts. The list's distances and energies, per Mn, are from rougher runs with fewer k-points, on the structure relaxed from parallel spins. With the two compared states relaxed and with the full k-points, the best other state of short period (spins opposed in 2/3 of the pairs at 3.68 Å and all at 6.43 Å) lies 40 meV per Mn higher. An order that turns over less often, as with two layers up and two down, or unevenly, as with one spin in four, lies closer to parallel spins, at +22 meV per Mn with the full k-points, but isn't counted as the best other state. The list leaves out further states, from +65 up.", "The Mn ions lie on a symmetry axis and, by a rough count from the net moment, may have their d level partly filled. Uniform strains that split it led to no clearly lower state, but no run started from a Jahn–Teller distortion that alternates from ion to ion. So r²SCAN+rVV10 could have missed a gap that needs such a distortion, or an order of the orbitals or charges.", "It is a half-metal, with its gap in the minority spin."]}}